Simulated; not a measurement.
{"title": "Selective deposition: Mo(CO)₆ [hexacarbonylmolybdenum] on a layer of the inhibitor thiophene on bare Mo(110)", "layer": {"each_molecule_binds_by": "thiophene → C₄H₄S*", "molecules_in_the_full_cell": 4, "molecules_per_nm2": 2.6, "note": "The layer is taken as given here, whether or not it would form and last at a process's temperature."}, "notation": "A star marks what is bound to the surface, and an inhibitor's group is written as its formula in square brackets.", "series": [{"series": "Selective deposition: Mo(CO)₆ [hexacarbonylmolybdenum] on a layer of thiophene on each surface", "what_changes": "the surface"}, {"series": "Selective deposition: each precursor on a layer of thiophene on bare Mo(110)", "what_changes": "the precursor"}, {"series": "Selective deposition: Mo(CO)₆ [hexacarbonylmolybdenum] on a layer of each inhibitor on bare Mo(110)", "what_changes": "the inhibitor"}], "method": {"slab": "The slab was cut from the bulk crystal, with 4 atomic layers. The lowest 2 are held at the bulk's places. Its pattern was then repeated in a wider cell. Learned potentials proposed the layer's packing. For this record DFT relaxed all but the 44 held atoms of the slab's 124 (Mo₈₈C₁₆H₁₆S₄), in a periodic cell of 12.96 by 13.34 Å at 117° (1.54 nm²) that is 27.5 Å high. Those atoms and that height are the full layer's.", "dft": "Plane-wave PAW DFT, with a cutoff of 540 eV (around which the plane waves fade out), a 2×2 mesh of k-points shifted from Γ by 0.5 and 0.5 of a step, Gaussian smearing of 0.2 eV and a dipole correction. Each gas is one molecule in a box, at the same cutoff. Structures were converged on r²SCAN+rVV10's own forces, to 0.05 eV/Å, or at worst 0.1, unless a doubt says otherwise, by our optimiser, in which a learned potential only chooses the next point. Each energy is then a single point with a search for lower electronic states, magnetic ones included. The values in optB88-vdW and rev-vdW-DF2 are such single points on r²SCAN+rVV10's structures, and not those methods' own minima or saddles.", "search": "The structures were proposed by the potential PET-MAD (PET-MAD-S 1.6, learned from r²SCAN without spin), with D3(BJ) added. For binding, the whole precursor was dropped on the layer from up to 32 starts, and the lowest were briefly annealed with the layer. A reaction's own start counts as bound too, unless the potential's way in to it has a hump that would hinder it. A lower start behind such a hump is noted, or listed as a reaction if it binds by over 1.8 eV. Each search's energies count from the lowest, in DFT, of a few forms of the layer alone, among them any lower one that it had itself made. These reactions were searched, unless a note says otherwise: the sort that is fastest on the clean face and up to two others, at the roomiest places that the layer leaves, and the likeliest of a few sorts of attack on the inhibitor. For each, the precursor was lowered into the layer from up to 32 starts, held with its bonds half made, and annealed. The lowest structures were climbed to saddles, or scanned along those bonds. Where the top was low, the precursor was also drawn back out by stages, to look for a higher point on its way in. DFT then converged the best path's top and its products, but didn't follow the path between them. A saddle has a negative curvature in DFT along the reacting bonds, and may have soft unstable motions besides. Where none was reached, the top is a structure that springs held, without the springs' energy, which can lie above or below the true saddle. Where the way in has a top too, the values are for the one whose free energy at 500 K is estimated to be higher, and each rate takes whichever is higher by its own method and temperature. A second learned potential also annealed some of the best structures, and its structure is used where DFT found that clearly lower. A lower pose or path, or another reaction altogether, may exist.", "states": "All of these are r²SCAN+rVV10's, unless a key names another method. An atom's number is its place in the cell, and a bonded neighbour is any atom within about 1.3 times the sum of the covalent radii, which at a saddle can be a mere contact. Energies count from the surface before the step, with any arriving gas far away. The dipole is the whole cell's, and is positive where its positive end is on top. The room above a site is the mean distance to the inhibitors' nearest heavy atom from points 1.5, 3 and 4.5 Å above it, each counted up to 6 Å. Positions are those of the precursor and the atoms that hold it, with the vacuum along +z.", "rates": "Rates are by transition-state theory, from each named method's energies on r²SCAN+rVV10's structures, with a value for each temperature. The spread is the range of the methods' logarithms. rev-vdW-DF2 and optB88-vdW are close kin, so their agreement shows little. Gases are ideal, with their translation, rigid rotation, symmetry number and spin. Estimated vibrations come from a rule of ours, which turns a gas's rigid motions into soft vibrations and is fitted to calculated ones, so their prefactors are only typical ones. On 919 calculated states, most of them outside that fit, it misses the free energy's thermal part by 12% on average (about 13-fold in a rate at 280 °C), and by far more with bulky ligands, so it's shifted to match a like calculated state where there is one. For a bulky precursor that is bonded or reacting on an insulator's layer, that shift instead comes from fits of ours to how tightly its structure is held, made on about 4,000 calculated states. With each face left out in turn, they miss those states' thermal part by 5% on average (about threefold in a rate at 250 °C). They're less sure in the most crowded states, and at a top that is no saddle. On a conductor's layer the same fits are used, and are less sure, since they were made on insulators. They're corrected there by half of their mean miss on the clean face, for that precursor or else for others. Every site is taken to cover 0.2 nm², to match the calculated one, to ignore its neighbours and to trap each molecule that strikes it while it's empty. Desorption follows from that by detailed balance. “At once” marks a constant over kT/h, about 10¹³ s⁻¹, where this theory fails and no spread is given. A reaction's rate is how fast an unreacted site is converted for good, if that were its only reaction. A product can fall back until its by-product leaves, or until a further step uses it up, which is assumed to take a second. Only the time that a site spends unreacted is counted, so a rate can exceed that step's. The rate includes the wait for a molecule, so it can't exceed the collisions, and methods that all reach that limit may still differ on the barrier. Tunnelling, other conformers and a weakly bound molecule's free gliding are left out, so the spread isn't the whole error. These are single steps on an ideal face, and not rates of growth. An unbonded top on the way in has a loose molecule's estimate, plus 0.14 eV at 500 K, which is the mean excess of six such tops' own vibrations on oxides."}, "known_errors": ["A second check judged r²SCAN+rVV10's mean errors by pass marks that we fixed beforehand. Its measurements are mostly of small molecules, and its desorptions mostly of weakly bound ones, near 200 K. The 55 free-energy barriers to desorption from metals were 22% off, mostly too high, which passes, but is no better than guessing one value for all (rev-vdW-DF2 was 30% off, mostly too low, and misses). Without Au and Ag r²SCAN+rVV10's error is 32%, which would miss. The 31 on bare oxides and graphite were 18% off, which passes (rev-vdW-DF2 was 29% off, and misses). The 20 prefactors of desorption were 1.5 decades off, mostly too high, which only just passes, but is no better than guessing one value for all. The 16 free-energy barriers to a first reaction on metals were 26% off, mostly too low, which misses (rev-vdW-DF2 was 26% off, mostly too low, and misses). The 14 free-energy barriers to a layer's decomposition on metals were 51% off, mostly too high, which misses, and is no better than guessing one value for all (rev-vdW-DF2 was 50% off, and misses). The worst was four times too high, in a perfect layer that left its fragments no free site, and 3 more layers gave no value. The 10 chances that a precursor reacts at a collision were 4.2 decades off, too high in 8, which misses, and is no better than guessing one value for all (rev-vdW-DF2 was 4.0 decades off, too high in 8, and misses). About half of those references are our estimates from the dose that saturates a face, whereas the calculation is for its best site. The 12 chances that H₂ or CH₄ reacts at a collision with a metal were 1.6 decades off, too high in 12, which passes (rev-vdW-DF2 was 1.0 decades off, too high in 10, and passes). The 43 full layers' densities were 27% off, which misses. On metals the outcome was right for 42 of 43 molecules that react on heating, and 18 of 27 that leave whole, which misses. Another 5 of its slowest cases hadn't ended. No rate was checked for a precursor of Mo, Ru or Hf, on a native oxide, or for any precursor on a layer.", "The layer is one packing in a small periodic cell, on an ideal slab, and a missing molecule repeats in every cell. A real layer has a range of gaps, and boundaries and dirt, and can spread aside to make room. A co-reactant can also change it, as by hydrolysing a silane's remaining ligands. So these numbers don't say whether a real film grows. No barrier in a layer has been checked against a measurement.", "Forty cases on layers were searched again, from another seed and with twice the effort. In r²SCAN+rVV10, 76 bound states moved by 0.06 eV on average (5% of the binding), and three were lower by 0.2 to 0.9 eV. 126 reactions' tops moved by 0.15 eV (13% of their mean distance from the gas's level): 12 were lower by 0.2 to 1.3 eV, and 14 higher by 0.2 to 1.0. Both searches share their potentials and their rules for sites, and can miss the same path.", "Outside the rates, energies are electronic ones, extrapolated to no smearing, with no zero-point, thermal or entropy terms and no spin–orbit coupling. They hold for this slab and coverage, and the slab's size wasn't varied for this case.", "These are calculated steps on ideal slabs, and no forecast of whether or where a film grows, even where the methods agree. A rule that we built on such steps called 22 of 50 published cases of selective deposition rightly (44%), where always saying “no selectivity” gets 25."], "run_times": ["annealing of the layer with the learned potential PET-MAD and D3(BJ), 2 runs (115 to 124 atoms): 229 to 595 s each on 16 vCPUs (AMD EPYC).", "search for the precursor's poses on the layer with the learned potential PET-MAD and D3(BJ), 2 runs (128 to 137 atoms): 700 to 1,353 s each on 16 vCPUs (AMD EPYC).", "search for the precursor's reaction in the layer with the learned potential PET-MAD and D3(BJ), 3 runs (128 to 137 atoms): 1,957 to 3,485 s each on 16 vCPUs (AMD EPYC, Intel Xeon).", "r²SCAN+rVV10 relaxation of a molecule in the DFT code, with the learned potential PET-MAD choosing the steps, 2 runs (2 to 13 atoms): 14 to 85 s each on 8 vCPUs (AMD EPYC).", "r²SCAN+rVV10 single point of a molecule in the DFT code, with a search for lower electronic states, 2 runs (2 to 13 atoms): 18 to 46 s each on 8 vCPUs (AMD EPYC).", "r²SCAN+rVV10 relaxation, with the learned potential PET-MAD choosing the steps, 14 runs (115 to 137 atoms): 51 to 1,744 s each on 16 vCPUs (AMD EPYC, Intel Xeon).", "anneals by molecular dynamics, and relaxations with a learned potential, and not DFT, 4 runs (128 to 137 atoms): 103 to 195 s each on one shared H100.", "r²SCAN+rVV10 single point, with a search for lower electronic states, 13 runs (115 to 137 atoms): 848 to 3,304 s each on 16 vCPUs (AMD EPYC, Intel Xeon).", "r²SCAN+rVV10 held relaxation, with the learned potential PET-MAD choosing the steps (137 atoms): 4,015 s on 16 vCPUs (Intel Xeon).", "r²SCAN+rVV10 search for a saddle in the DFT code, with the learned potential PET-MAD choosing the steps, 3 runs (128 to 137 atoms): 647 to 1,270 s each on 16 vCPUs (AMD EPYC).", "rev-vdW-DF2 single point, with a search for lower electronic states, 13 runs (115 to 137 atoms): 458 to 1,902 s each on 16 vCPUs (AMD EPYC, Intel Xeon).", "optB88-vdW single point, with a search for lower electronic states, 13 runs (115 to 137 atoms): 406 to 2,665 s each on 16 vCPUs (AMD EPYC, Intel Xeon).", "rev-vdW-DF2 single point of a molecule in the DFT code, with a search for lower electronic states, 2 runs (2 to 13 atoms): 12 to 25 s each on 8 vCPUs (AMD EPYC).", "optB88-vdW single point of a molecule in the DFT code, with a search for lower electronic states, 2 runs (2 to 13 atoms): 10 to 25 s each on 8 vCPUs (AMD EPYC)."]}